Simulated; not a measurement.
{"formula": "La2IrO6", "space_group": "P2_1/c", "property": "electric field gradients and quadrupole couplings", "method": {"name": "r²SCAN", "program": "dft", "known_error": "These runs use the DFT code's usual PAW data, as the ground state did."}, "notes": ["The gradients are for atoms at rest. Vzz is the tensor's principal value of largest size. A coupling is the size of eQVzz/h, for the isotope's tabulated quadrupole moment Q (Stone, IAEA, INDC(NDS)-0833, 2021). A site's number counts its element's sites in the structure's order.", "Spin–orbit coupling is left out, which can move the gradients at and beside Ir. In our tests it moved some heavy elements' by next to nothing, and Bi's in Bi₂Se₃ by over half.", "The gradients are those of the magnetic state, whose order, uneven filling of the orbitals or slight distortion can give a site a gradient or an asymmetry that the structure's symmetry forbids. Where it makes a site's atoms differ, the largest is given. An NQR line leaves out the hyperfine field of that order, which would split it.", "The gradient at Ir depends on how its open d shell is filled, which spin–orbit coupling, left out here, can change. In our tests on four salts of Fe with nearly degenerate d orbitals, the splittings were mostly 1.6 to 3 times too large.", "The remaining notes are on the crystal's structure and ground state.", "With spin–orbit coupling a gap in r²SCAN is usually too narrow, so it needn't be nearer the real one than the gap without.", "The magnetic orders were compared without spin–orbit coupling, which is strong on Ir, and can change which is lowest.", "r²SCAN can choose the wrong magnetic order, or give one to a crystal that really has none."], "caution": "Some of these results are doubtful; see the notes after them.", "values": {"sites": {"La": {"Vzz_1e21_V_per_m2": -10.5, "asymmetry": 0.39, "isotope": "139La", "quadrupole_coupling_size_MHz": 52.4, "highest_NQR_line_MHz": 11.1}, "Ir": {"Vzz_1e21_V_per_m2": -6.87, "asymmetry": 0.92, "Vzz_axis": "towards a neighbouring O", "isotope": "191Ir", "quadrupole_coupling_size_MHz": 136, "highest_NQR_line_MHz": 76.7}, "O1": {"Vzz_1e21_V_per_m2": 6.24, "asymmetry": 0.36, "isotope": "17O", "quadrupole_coupling_size_MHz": 3.86, "highest_NQR_line_MHz": 1.13}, "O2": {"Vzz_1e21_V_per_m2": 7.05, "asymmetry": 0.48, "isotope": "17O", "quadrupole_coupling_size_MHz": 4.36, "highest_NQR_line_MHz": 1.26}, "O3": {"Vzz_1e21_V_per_m2": 6.89, "asymmetry": 0.31, "isotope": "17O", "quadrupole_coupling_size_MHz": 4.27, "highest_NQR_line_MHz": 1.26}}}, "structure": {"cell": {"a": 5.476, "b": 6.295, "c": 9.063, "beta": 122.34}, "sites": [["La", "4e", 0.2809, 0.0915, 0.7464], ["Ir", "2a", 0, 0, 0], ["O", "4e", 0.1157, 0.0481, 0.238], ["O", "4e", 0.2012, 0.7304, 0.0645], ["O", "4e", 0.3441, 0.1486, 0.0468]], "relaxed_in": "r²SCAN", "starting_structure": "a calculated one from the Alexandria database"}, "ground_state": {"method": "r²SCAN", "program": "dft", "energy_above_hull_meV_per_atom": 0, "magnetic_order": "antiferromagnetic"}, "notes_on_the_results": {"notes": ["By Löwdin's projections in the DFT code, Ir's d orbitals hold 6.58 electrons, and dxy + dx²−y² − (dxz + dyz)/2 − dz² is −0.01, with z along the axis of Vzz. These counts move charge from anions to cations, so they compare only between sites with like neighbours, and to about 0.03 electron. A positive imbalance makes Vzz more positive, but uneven p orbitals, which aren't counted, often outweigh it.", "The gradient at Ir is less sure than the known error says.", "Where the asymmetry is near 1, Vzz's sign and axis say little.", "The remaining notes are on the crystal's structure and ground state.", "Without a U, the gap in r²SCAN of a compound with moments on an open d shell can be several times too narrow."]}, "run_times": {"this_property": ["r²SCAN single point with electric field gradients (18 atoms, 140 k-points, spin-polarised): 2.3 min on 4 vCPUs (Intel Xeon).", "r²SCAN single point (18 atoms, 140 k-points, spin-polarised): 44 s on 16 vCPUs (AMD EPYC).", "Together these used 21 vCPU-minutes."]}}